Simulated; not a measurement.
{"material": "amorphous SiO₂/largely crystalline HfO₂ with an oxide layer of 75% Zr and 25% Sc", "family": "dipole layers between amorphous silica and largely crystalline hafnia", "design": {"dopant": "Zr", "codopant": "Sc", "share": 25}, "added_cations_1e14_per_cm2": {"Sc": 1.81, "Zr": 5.44}, "method": "Learned potentials made this structure. NEP89 quenched the two films, and PET-MAD relaxed them, and then, with every mass set to 25 u, melted the middle of the stack at 5000 K, held it at 3200 K for 4.5 ps, cooled it to 1400 K in 9 ps and then to 100 K, and relaxed it. r²SCAN at 500 eV (PAW, Γ point, dipole correction) then relaxed it for up to 12 steps, towards 0.12 eV/Å. Atoms tagged 0 stayed where the potentials put them, and those tagged 2 moved as one body. The undoped stacks' and crystalline oxides' values were calculated beforehand in the DFT code, with the same PAW files. A threshold shift is the vacuum step of a blank, which is the same stack with a layer of HfO₂, less this stack's.", "check_against_measurements": "This method missed its check: for six elements, differences between mean shifts were 0.32 V off, where 0.25 was allowed and predicting no change gives 0.44. That supports a large change's direction, and not its size. The other quantities are unchecked. Measured with Sc alone, in other stacks: −0.05 V for a whole film of its oxide, with fixed charge taken out (Adachi et al., ECS Transactions 11(4), 157, 2007). No measured shift was compared for Zr.", "limits": "There is no silicon channel, gate metal or fixed charge, and the layer was put at the interface by hand. The potentials have no explicit long-range electrostatics. PET-MAD's energies favour large dipoles more than r²SCAN's do, so it probably exaggerates differences between layers. The slab's free faces can set its gap. The melt's height is fixed by an assumed volume for each oxide, which the added thickness mostly repeats.", "note": "This is one small glass. Its step scatters from glass to glass by 0.6 to 1.2 V, depending on the layer, so only the mean of many is a prediction. A state's shares are as the DFT code divides it among the atoms, and another division would give other shares.", "zero_of_the_shifts": "The blank only adds HfO₂ to HfO₂, which should shift nothing, yet its vacuum step lies 0.26 ± 0.05 V from that of the stack with no layer, for an unknown cause. So the zero of these shifts is unsure by about that much, and those from the blank were mostly more negative than the measured ones. This layer's mean shift is negative from the blank and positive from the stack with no layer, so the calculation doesn't show which way it moves a threshold.", "threshold_shift_of_all_cells_V": {"mean": -0.095, "standard_error": 0.066, "cells": 127, "mean_from_the_stack_with_no_layer": 0.167}, "r2SCAN": {"vacuum_step_hafnia_less_silica_eV": -2.154, "slab_gap_eV": 3.931, "highest_filled_state_shares": {"O": 0.95, "Si": 0.01, "Hf": 0.02, "Zr": 0.01, "Sc": 0.01}, "lowest_empty_state_shares": {"O": 0.43, "Si": 0.0, "Hf": 0.54, "Zr": 0.03, "Sc": 0.01}, "threshold_shift_V": 1.064, "largest_force_left_eV_per_angstrom": 0.119, "dopants": {"Sc": {"effective_coordination_number": 5.25, "oxygen_bond_angstrom": 2.081, "share_of_its_oxygens_on_Si": 0.11, "share_of_its_oxygens_on_Hf": 0.67}, "Zr": {"effective_coordination_number": 4.77, "oxygen_bond_angstrom": 2.05, "share_of_its_oxygens_on_Si": 0.3, "share_of_its_oxygens_on_Hf": 0.63}}, "Si_O_Si_bridges": 43, "oxygens_on_one_Si": 10, "O_O_bonds": 0}, "structure_from_the_learned_potentials": {"cell_angstrom": [10.5, 10.5, 29.0], "elements": "O O O Si O O Si Si O O O O O O Si O O Si Si O O O Si O O Si Si Si Si O O O Si Si O O O O O O O O O Si O Si O O O O O O Si Si Si O Si O Si O Si O O Si O Si Si O O O O O O O Hf Hf O O O Hf O O O Hf O Hf Hf O O O O Hf O Hf O O Hf O Hf O Hf O O Hf O Hf O O O O O O Hf O O O O Hf Hf Hf O O O O O Hf O Hf O O O Hf Hf Hf O O Hf O Hf O O O O O O O O O Zr Zr O O O O Zr O O O Zr Zr Sc O Zr O O O Sc", "tags": "01010100010011000111100111110000001010000111001100110011100000001111001121211112211112222111111121111222212212222111221122211112121121122122112111111111111111111111111", "positions_angstrom": [[1.491, 1.993, 8.755], [5.627, 4.116, 15.023], [9.067, 2.102, 5.249], [3.816, 0.274, 14.152], [9.126, 8.83, 7.406], [2.559, 5.895, 12.261], [10.117, 4.784, 8.13], [3.852, 3.66, 6.418], [1.049, 8.034, 7.473], [4.207, 8.938, 10.334], [8.272, 7.332, 5.406], [5.706, 0.946, 7.976], [7.275, 2.113, 9.76], [0.144, 10.171, 9.031], [5.2, 6.271, 7.032], [8.322, 10.027, 5.211], [3.523, 3.583, 7.978], [0.908, 0.887, 9.79], [1.724, 4.731, 13.036], [1.9, 4.011, 10.183], [9.247, 9.062, 11.386], [2.605, 4.09, 5.505], [10.39, 8.672, 8.409], [2.081, 0.117, 10.595], [8.228, 6.618, 11.35], [7.416, 2.214, 11.403], [7.91, 9.95, 11.272], [0.399, 3.633, 10.731], [1.323, 4.971, 5.88], [8.034, 4.657, 5.602], [4.728, 7.453, 6.026], [4.507, 6.543, 8.48], [7.152, 0.854, 8.727], [3.943, 8.838, 6.322], [2.401, 7.216, 9.92], [4.949, 4.838, 6.328], [9.978, 4.53, 9.717], [9.481, 3.463, 7.426], [6.614, 1.457, 5.53], [8.233, 0.871, 7.508], [0.058, 4.29, 5.14], [7.364, 10.063, 9.727], [0.381, 4.218, 12.24], [3.709, 7.854, 9.157], [1.112, 4.947, 7.508], [1.286, 8.006, 5.861], [0.112, 1.998, 10.735], [3.81, 2.369, 10.297], [4.82, 10.1, 5.895], [6.773, 6.34, 7.293], [7.964, 3.636, 11.845], [10.003, 7.564, 9.489], [9.26, 3.594, 5.809], [5.319, 1.043, 6.385], [2.746, 2.975, 9.247], [2.435, 8.53, 12.189], [3.17, 9.708, 11.359], [9.29, 6.03, 7.491], [9.034, 8.709, 5.782], [0.013, 8.662, 5.132], [8.076, 6.075, 6.409], [2.578, 8.879, 5.472], [1.52, 6.485, 5.383], [8.101, 0.973, 5.885], [6.885, 9.412, 12.392], [1.936, 7.153, 11.498], [9.511, 7.509, 11.024], [0.346, 7.024, 11.798], [3.565, 8.89, 7.901], [4.25, 2.17, 5.989], [3.765, 0.191, 12.523], [5.087, 9.89, 14.745], [6.986, 5.278, 23.161], [8.898, 5.892, 18.802], [4.274, 5.515, 23.261], [0.124, 9.486, 16.352], [2.302, 3.195, 16.302], [6.079, 0.085, 19.802], [1.07, 10.084, 19.858], [4.391, 1.612, 23.301], [8.298, 0.164, 23.303], [7.931, 9.626, 15.574], [5.236, 3.698, 19.448], [9.877, 1.286, 19.262], [5.571, 6.466, 19.144], [7.056, 7.206, 22.475], [1.492, 3.471, 21.692], [5.353, 7.228, 23.694], [0.072, 3.396, 23.28], [9.594, 3.481, 15.76], [2.305, 6.086, 18.26], [5.463, 6.154, 15.55], [7.289, 8.262, 18.805], [6.401, 1.95, 18.808], [8.491, 1.118, 20.934], [5.015, 1.561, 17.422], [9.649, 8.986, 23.096], [0.516, 7.188, 19.893], [3.867, 5.282, 19.396], [10.494, 3.063, 18.533], [7.019, 5.054, 18.599], [8.115, 7.964, 23.868], [8.401, 6.088, 21.33], [9.264, 5.015, 22.855], [5.782, 1.862, 21.868], [5.468, 8.643, 19.481], [2.805, 2.022, 22.219], [4.985, 5.302, 21.446], [0.441, 1.781, 21.103], [2.42, 4.928, 22.698], [3.069, 10.404, 23.46], [8.574, 8.919, 21.386], [6.476, 3.784, 21.713], [9.636, 7.668, 15.67], [3.409, 9.456, 21.038], [2.205, 4.106, 19.907], [10.348, 6.675, 23.341], [4.264, 8.842, 22.93], [7.852, 8.052, 16.761], [7.618, 3.525, 15.407], [4.722, 3.563, 23.775], [5.582, 10.423, 23.421], [8.109, 3.202, 22.759], [2.75, 3.53, 13.224], [3.916, 8.973, 18.315], [9.069, 7.698, 19.717], [3.023, 6.961, 20.455], [9.476, 1.707, 22.638], [0.368, 5.388, 16.95], [0.297, 0.258, 23.248], [5.728, 8.04, 16.523], [3.78, 8.78, 16.244], [6.918, 0.022, 21.795], [2.119, 8.449, 19.268], [7.577, 3.672, 20.04], [2.968, 7.256, 23.156], [1.778, 0.126, 21.727], [2.687, 10.071, 15.073], [1.384, 6.733, 21.949], [5.889, 8.676, 21.528], [9.501, 8.762, 17.995], [0.145, 4.997, 21.239], [0.926, 8.702, 22.064], [7.343, 1.788, 14.69], [3.517, 6.956, 15.541], [5.369, 4.574, 11.876], [8.343, 0.921, 11.858], [7.294, 5.998, 16.638], [4.352, 2.931, 16.195], [7.103, 5.408, 12.475], [0.152, 0.641, 15.202], [6.096, 6.62, 13.825], [6.931, 3.473, 17.353], [4.174, 1.815, 14.447], [6.952, 10.469, 14.09], [4.258, 4.862, 17.106], [0.327, 0.609, 17.636], [1.212, 5.351, 14.466], [0.479, 2.221, 16.352], [0.487, 5.08, 18.894], [2.318, 5.416, 16.331], [1.777, 8.665, 17.148], [4.375, 2.946, 12.128], [8.177, 1.286, 18.292], [8.244, 5.036, 14.183], [6.043, 1.808, 12.206], [9.876, 5.682, 15.217]]}, "structure_after_r2SCAN": {"cell_angstrom": [10.5, 10.5, 29.0], "elements": "O O O Si O O Si Si O O O O O O Si O O Si Si O O O Si O O Si Si Si Si O O O Si Si O O O O O O O O O Si O Si O O O O O O Si Si Si O Si O Si O Si O O Si O Si Si O O O O O O O Hf Hf O O O Hf O O O Hf O Hf Hf O O O O Hf O Hf O O Hf O Hf O Hf O O Hf O Hf O O O O O O Hf O O O O Hf Hf Hf O O O O O Hf O Hf O O O Hf Hf Hf O O Hf O Hf O O O O O O O O O Zr Zr O O O O Zr O O O Zr Zr Sc O Zr O O O Sc", "tags": "01010100010011000111100111110000001010000111001100110011100000001111001121211112211112222111111121111222212212222111221122211112121121122122112111111111111111111111111", "positions_angstrom": [[1.491, 1.993, 8.755], [5.932, 4.005, 14.831], [9.067, 2.102, 5.249], [3.865, 0.185, 14.106], [9.126, 8.83, 7.406], [2.658, 5.841, 12.121], [10.117, 4.784, 8.13], [3.852, 3.66, 6.418], [1.049, 8.034, 7.473], [4.21, 8.896, 10.33], [8.272, 7.332, 5.406], [5.706, 0.946, 7.976], [7.324, 2.058, 9.812], [0.112, 10.165, 9.044], [5.2, 6.271, 7.032], [8.322, 10.027, 5.211], [3.523, 3.583, 7.978], [0.904, 0.874, 9.78], [1.863, 4.675, 12.931], [1.94, 3.965, 10.188], [9.212, 8.902, 11.356], [2.605, 4.09, 5.505], [10.39, 8.672, 8.409], [2.076, 0.081, 10.562], [8.286, 6.431, 11.19], [7.48, 2.05, 11.452], [7.874, 9.77, 11.172], [0.43, 3.599, 10.72], [1.323, 4.971, 5.88], [8.034, 4.657, 5.602], [4.728, 7.453, 6.026], [4.507, 6.543, 8.48], [7.152, 0.854, 8.727], [3.943, 8.838, 6.322], [2.373, 7.224, 9.864], [4.949, 4.838, 6.328], [10.01, 4.509, 9.721], [9.481, 3.463, 7.426], [6.614, 1.457, 5.53], [8.233, 0.871, 7.508], [0.058, 4.29, 5.14], [7.369, 10.003, 9.641], [0.465, 4.169, 12.237], [3.705, 7.844, 9.137], [1.112, 4.947, 7.508], [1.286, 8.006, 5.861], [0.107, 1.971, 10.734], [3.838, 2.272, 10.241], [4.82, 10.1, 5.895], [6.773, 6.34, 7.293], [8.079, 3.401, 12.022], [10.066, 7.516, 9.454], [9.26, 3.594, 5.809], [5.319, 1.043, 6.385], [2.769, 2.938, 9.234], [2.405, 8.488, 12.16], [3.15, 9.661, 11.325], [9.29, 6.03, 7.491], [9.034, 8.709, 5.782], [0.013, 8.662, 5.132], [8.076, 6.075, 6.409], [2.578, 8.879, 5.472], [1.52, 6.485, 5.383], [8.101, 0.973, 5.885], [6.797, 9.233, 12.225], [1.952, 7.105, 11.442], [9.546, 7.375, 10.964], [0.375, 6.92, 11.768], [3.565, 8.89, 7.901], [4.25, 2.17, 5.989], [3.751, 0.145, 12.483], [5.157, 9.791, 14.618], [7.424, 5.088, 22.946], [9.267, 5.738, 18.616], [4.712, 5.325, 23.046], [0.598, 9.415, 16.093], [2.653, 3.148, 16.197], [6.497, -0.074, 19.586], [1.449, 9.889, 19.655], [4.828, 1.423, 23.086], [8.736, -0.026, 23.088], [8.05, 9.476, 15.274], [5.62, 3.537, 19.167], [10.328, 1.062, 19.041], [5.968, 6.326, 18.948], [7.493, 7.016, 22.26], [1.929, 3.281, 21.477], [5.79, 7.038, 23.479], [0.509, 3.206, 23.065], [9.894, 3.418, 15.566], [2.669, 5.943, 18.09], [5.79, 6.046, 15.436], [7.68, 8.148, 18.606], [6.841, 1.776, 18.576], [8.932, 0.923, 20.719], [5.416, 1.394, 17.224], [10.086, 8.796, 22.881], [0.884, 7.005, 19.702], [4.265, 5.12, 19.176], [10.864, 2.891, 18.338], [7.4, 4.909, 18.364], [8.552, 7.774, 23.653], [8.839, 5.898, 21.115], [9.702, 4.825, 22.64], [6.219, 1.672, 21.653], [5.842, 8.493, 19.282], [3.242, 1.832, 22.004], [5.422, 5.112, 21.231], [0.877, 1.598, 20.88], [2.857, 4.738, 22.483], [3.506, 10.215, 23.245], [9.011, 8.729, 21.171], [6.914, 3.594, 21.498], [9.971, 7.646, 15.463], [3.866, 9.282, 20.838], [2.619, 3.938, 19.698], [10.785, 6.485, 23.126], [4.701, 8.652, 22.715], [8.207, 8.013, 16.548], [7.944, 3.383, 15.134], [5.159, 3.373, 23.56], [6.02, 10.233, 23.206], [8.547, 3.012, 22.544], [2.855, 3.448, 13.123], [4.268, 8.832, 18.149], [9.463, 7.57, 19.457], [3.42, 6.786, 20.264], [9.913, 1.517, 22.422], [0.68, 5.291, 16.809], [0.734, 0.068, 23.033], [6.037, 7.934, 16.372], [4.088, 8.627, 16.104], [7.356, -0.168, 21.58], [2.479, 8.238, 19.044], [7.946, 3.467, 19.79], [3.405, 7.066, 22.941], [2.215, -0.064, 21.512], [2.767, 9.919, 15.033], [1.821, 6.543, 21.734], [6.326, 8.487, 21.312], [9.9, 8.698, 17.766], [0.564, 4.792, 21.026], [1.363, 8.512, 21.849], [7.56, 1.627, 14.554], [3.851, 6.819, 15.384], [5.499, 4.373, 11.769], [8.349, 0.7, 11.86], [7.67, 5.946, 16.47], [4.728, 2.838, 16.095], [7.207, 5.271, 12.388], [0.39, 0.623, 15.018], [6.26, 6.526, 13.659], [7.298, 3.338, 17.095], [4.275, 1.709, 14.401], [7.027, 10.372, 13.876], [4.648, 4.781, 16.952], [0.849, 0.485, 17.41], [1.456, 5.33, 14.365], [0.809, 2.164, 16.173], [0.854, 4.908, 18.726], [2.62, 5.316, 16.156], [2.126, 8.419, 16.997], [4.451, 2.793, 12.066], [8.622, 1.108, 18.06], [8.483, 5.03, 14.04], [6.092, 1.607, 12.207], [10.112, 5.624, 15.107]]}, "run_times": ["melt and quench of 2 cells with the learned potential PET-MAD, 64 runs (167 atoms): 2,352 to 5,204 s each on 4 vCPUs (AMD EPYC, Intel Xeon).", "r²SCAN relaxation, 128 runs (167 atoms): 99 to 1,208 s each on 16 vCPUs (AMD EPYC, Intel Xeon).", "HSE06 single point, 4 runs (167 atoms): 460 to 646 s each on 16 vCPUs (AMD EPYC)."]}